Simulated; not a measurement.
{"formula": "Na3SrEu2Sb2As", "space_group": "Amm2", "property": "electric field gradients and quadrupole couplings", "method": {"name": "r²SCAN+rVV10", "program": "dft", "known_error": "In our tests on 74 crystals, none a known magnet or with a U, 83 quadrupole couplings lay typically 10% from the measured ones, but small ones can be far off, and in four salts with nearly degenerate d orbitals Fe's Mössbauer splittings were mostly 1.6 to 3 times too large."}, "notes": ["The gradients are for atoms at rest. Vzz is the tensor's principal value of largest size. A coupling is the size of eQVzz/h, for the isotope's tabulated quadrupole moment Q (Stone, IAEA, INDC(NDS)-0833, 2021). A site's number counts its element's sites in the structure's order.", "Spin–orbit coupling is left out, which can move the gradients at and beside Eu and Sb. In our tests it moved some heavy elements' by next to nothing, and Bi's in Bi₂Se₃ by over half.", "We haven't compared a gradient at Eu with measurement, so the known error doesn't cover it.", "The gradients are those of the magnetic state, whose order, uneven filling of the orbitals or slight distortion can give a site a gradient or an asymmetry that the structure's symmetry forbids. Where it makes a site's atoms differ, the largest is given. An NQR line leaves out the hyperfine field of that order, which would split it.", "The remaining notes are on the crystal's structure and ground state.", "r²SCAN can make the volume of a compound of divalent Eu 5% too small."], "caution": "Some of these results are doubtful; see the notes after them.", "structure": {"cell": {"a": 4.711, "b": 13.92, "c": 7.981}, "sites": [["Na", "2a", 0, 0, 0], ["Na", "4d", 0, 0.1171, 0.352], ["Sr", "2b", 0.5, 0, 0.6402], ["Eu", "4e", 0.5, 0.2005, 0.0361], ["Sb", "4d", 0, 0.1688, 0.7369], ["As", "2b", 0.5, 0, 0.2295]], "relaxed_in": "r²SCAN+rVV10", "starting_structure": "a calculated one from the Open Quantum Materials Database"}, "values": {"sites": {"Na1": {"Vzz_1e21_V_per_m2": 0.36, "asymmetry": 0.48, "isotope": "23Na", "quadrupole_coupling_size_MHz": 0.899, "highest_NQR_line_MHz": 0.466}, "Na2": {"Vzz_1e21_V_per_m2": -0.42, "asymmetry": 0.88, "isotope": "23Na", "quadrupole_coupling_size_MHz": 1.06, "highest_NQR_line_MHz": 0.594}, "Sr": {"Vzz_1e21_V_per_m2": 4.4, "asymmetry": 0.28, "isotope": "87Sr", "quadrupole_coupling_size_MHz": 32.5, "highest_NQR_line_MHz": 5.38}, "Eu": {"Vzz_1e21_V_per_m2": 8.63, "asymmetry": 0.09, "isotope": "151Eu", "quadrupole_coupling_size_MHz": 188, "highest_NQR_line_MHz": 56.4}, "Sb": {"Vzz_1e21_V_per_m2": -2.12, "asymmetry": 0.58, "isotope": "121Sb", "quadrupole_coupling_size_MHz": 27.8, "highest_NQR_line_MHz": 7.88}, "As": {"Vzz_1e21_V_per_m2": -2.2, "asymmetry": 0.85, "Vzz_axis": "along a", "isotope": "75As", "quadrupole_coupling_size_MHz": 16.6, "highest_NQR_line_MHz": 9.24}}}, "ground_state": {"method": "r²SCAN+rVV10", "program": "dft", "energy_above_hull_meV_per_atom": 26, "magnetic_order": "ferromagnetic", "kind_of_order_is_decided_in_this_method": false}, "notes_on_the_results": {"notes": ["By Löwdin's projections, As's p orbital along the axis of Vzz holds 1.52 electrons, and the two across it 1.44 each on average. These counts move charge from anions to cations, so they compare only between sites with like neighbours, and to about 0.03 electron. In our tests an imbalance of under 0.2 electron followed the gradient poorly.", "At Na1, Na2, Sr, Eu and Sb, a coarser mesh of k-points may change the gradient by up to a quarter, or by 0.04 × 10²¹ V/m² where it is small.", "Where the asymmetry is near 1, Vzz's sign and axis say little.", "The remaining notes are on the crystal's structure and ground state.", "The magnetic order is undecided, since the lowest states are too close to rank with confidence.", "r²SCAN puts europium's filled 4f states too high, which often closes a gap, and then makes its magnetic order unreliable. In that functional the crystal's electrons nearly fill whole bands, so the real one may well be a semiconductor.", "Spin–orbit coupling takes the ground state's density of states at the Fermi level from 0.01 to 0.09 per eV per atom.", "r²SCAN+rVV10 can choose the wrong magnetic order in a metal."]}, "run_times": {"this_property": ["r²SCAN+rVV10 single point with electric field gradients, 2 runs (9 atoms, spin-polarised): 2.4 min (720 k-points) and 5.6 min (1,620 k-points) on 16 vCPUs (Intel Xeon).", "r²SCAN+rVV10 single point (9 atoms, 360 k-points, spin-polarised): 1.8 min on 16 vCPUs (Intel Xeon).", "Together these used 2.6 vCPU-hours."]}}